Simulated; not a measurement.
{"formula": "CaLa2CrO6", "space_group": "P-1", "property": "magnetocrystalline anisotropy and orbital moments", "method": {"name": "r²SCAN with spin–orbit coupling, in the projected form, by second variation", "program": "dft", "known_error": "Our tests hardly cover such a crystal, and so don't give its error. r²SCAN has no unique form for spins that can tilt. On 60 random magnets with small cells, in the DFT code but with older PAW data and coarser k-meshes, the spin–orbit part in its multicollinear form, which we trust less, differed from the projected form's by a median of 21%, and had the other sign for 6. In the projected form, second variation came within 10% of self-consistent runs for 56 of the 58 of those that had both."}, "notes": ["Spin–orbit coupling is added to the collinear state by second variation. In r²SCAN the spin moments within atomic spheres are Cr ±1.63 μB. This calculation leaves out the U, so its moments and gap differ from the ground state's. Without spin–orbit coupling, and on a rough k-mesh, the gap is about 0.6 eV.", "The remaining notes are on the crystal's structure and ground state.", "r²SCAN+U can choose the wrong magnetic order, or give one to a crystal that really has none.", "With a U, an order of the d orbitals can distort a crystal far more than it really does."], "caution": "Some of these results are doubtful; see the notes after them.", "structure": {"cell": {"a": 5.549, "b": 5.674, "c": 5.761, "alpha": 91.7, "beta": 118.74, "gamma": 118.54}, "sites": [["Ca", "1a", 0, 0, 0], ["La", "2i", 0.4906, 0.2494, 0.7283], ["Cr", "1g", 0, 0.5, 0.5], ["O", "2i", 0.1161, 0.808, 0.3412], ["O", "2i", 0.1283, 0.3397, 0.3283], ["O", "2i", 0.4467, 0.7196, 0.828]], "relaxed_in": "r²SCAN+U (U = 1 eV on Cr)", "starting_structure": "a calculated one from the Alexandria database"}, "values": {"anisotropy_constant_MJ_per_m3": 0.028, "anisotropy_energy_meV_per_magnetic_atom": 0.023, "easy_axis": "[0.73 0.61 1]", "hard_axis": "[0.50 1 −0.31]", "direction_is_clear_of_the_known_error": false, "orbital_moments_μB": {"spins along [0.73 0.61 1]": {"Cr": -0.035}, "spins along [1 −0.10 0.14]": {"Cr": -0.034}}}, "ground_state": {"method": "r²SCAN+U", "program": "dft", "energy_above_hull_meV_per_atom": 56, "magnetic_order": "antiferromagnetic"}, "notes_on_the_results": {"notes": ["In the calculated order, spins are parallel out to 5.55 Å, and opposed in all of the Cr–Cr pairs at 5.67 Å and in all at 5.74 Å. The real crystal's pattern can be another.", "These values may be far off, even in sign, since it is an insulator whose Cr has 2 of one spin's d orbitals, and none of the other's, over 80% full.", "The easiest direction comes out as [0.73 0.61 1]. Spins along [1 −0.10 0.14] cost 0.0230 meV per magnetic atom more, and along [0.50 1 −0.31], the hardest, 0.2212. The barrier between the first two is K = 0.0280 MJ/m³, to within about 0.0003 from the k-points and their smearing. K is less than semilocal functionals usually miss by in an insulator, so which direction is easier isn't settled.", "In meV per magnetic atom, the energy along [1 −0.10 0.14] less that along [0.73 0.61 1] is made of +0.0240 from spin–orbit coupling in second variation and −0.0010 from the dipolar fields between the atoms (without a sample's shape). Half the change in each element's spin–orbit energy is Ca −0.0002, La +0.0077, Cr +0.0139, O +0.0025. That splits what two elements cause together equally between them, and would add up to the first part if second order were exact.", "Orbital moments are means over a site's atoms, projected on orthogonalised (Löwdin) atomic orbitals, in second variation, and positive where parallel to the atom's spin.", "The dipolar part is summed over the spin density of the run without spin–orbit coupling. It leaves out each atom's field on itself, taking an atom to be all the points that lie nearest to it. With touching spheres as the atoms, it would be −0.0007 meV per magnetic atom, in place of −0.0010.", "In its projected form, r²SCAN sees the spin density only along the direction that is being tested, so a tilt of the spins away from that direction has no exchange field.", "The finest k-mesh has 480 points, with a smearing of 0.05 eV. The directions are compared by their free energies at that smearing. The PAW data and the cutoff, of 594 eV, are the defaults of the DFT code.", "The anisotropy is for 0 K, and includes the dipolar energy. We haven't tested the orbital moments against measurements. The anisotropy belongs to the distorted crystal, and can be quite different in space group R-3, with which the relaxation began.", "The remaining notes are on the crystal's structure and ground state.", "The crystal's relaxation began in space group R-3 with 10 atoms in the primitive cell, and didn't keep that symmetry.", "In our tests on oxides of tetravalent or pentavalent Cr, so narrow a gap in r²SCAN with a U was typically a quarter of HSE06's. So it may be several times too narrow, though the only one that we could set against measurement was too wide."]}, "run_times": {"this_property": ["r²SCAN single point (20 atoms, 60 k-points, spin-polarised): 48 s on 8 vCPUs (Intel Xeon).", "NumPy and SciPy, dipolar sum over the spin density: 6 s on 8 vCPUs (Intel Xeon).", "r²SCAN single point with force-theorem magnetic anisotropy, continued from the converged state (20 atoms, 60 k-points, 480-point k-mesh for the non-self-consistent bands, spin-polarised): 7.1 min on 8 vCPUs (Intel Xeon).", "Together these used 64 vCPU-minutes."]}}